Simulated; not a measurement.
{"formula": "BeGeAsP", "space_group": "Cc", "property": "large polarons", "method": {"name": "r²SCAN, by Fröhlich's model and Feynman's solution of it, from the band masses, the Born charges and the vibrations at Γ", "program": "dft", "known_error": "In our tests on six simple semiconductors and halides, the electrons' coupling lay within 20% of the value that follows from measurements in five (listed by Devreese, arXiv:cond-mat/0004497) and was half of it in CuCl (whose measured phonon we took from memory), and holes, edges of d or f bands and compounds of Pb, Bi or Po weren't tested."}, "notes": ["Spin–orbit coupling is left out. Where an edge is made of the levels of As, other than s levels, it can change that carrier's mass severalfold, and the other values change with the mass.", "Masses are in electron masses, at the polar phonons' energy from each band edge, and α is the Fröhlich coupling. The model leaves out short-range forces, which can trap a carrier whatever its α.", "Here k is in the reciprocal vectors of the cell that is given."], "caution": "Some of these results are doubtful; see the notes after them.", "structure": {"cell": {"a": 7.485, "b": 7.485, "c": 6.491, "beta": 125.17}, "sites": [["Be", "4a", 0, 0.1336, 0], ["Ge", "4a", 0.0134, 0.3802, 0.5], ["As", "4a", 0.1179, 0.1106, 0.7502], ["P", "4a", 0.1448, 0.3625, 0.2499]], "relaxed_in": "r²SCAN", "starting_structure": "a calculated one from the Open Quantum Materials Database"}, "values": {"electron_frohlich_coupling": 0.107, "electron_polaron_binding_meV": 4.6, "electron_polaron_mass_m_e": 0.38, "hole_frohlich_coupling": 0.109, "hole_polaron_binding_meV": 4.7, "hole_polaron_mass_m_e": 0.31, "mean_longitudinal_polar_phonon_meV": 43}, "ground_state": {"method": "r²SCAN", "program": "dft", "energy_above_hull_meV_per_atom": 3, "magnetic_order": "none"}, "notes_on_the_results": {"notes": ["ε∞ is 10.36 and ε₀ is 11.5, and 1/ε∞ − 1/ε₀, as a mean over directions, is 0.00944. The longitudinal polar modes that screen most lie between 21 and 74 meV. One mean stands for them only roughly.", "Electrons, at a point near k = (0, 0, 0.45): the conductivity mass is 0.37, and α uses ⟨√m⟩² = 0.37. Summed over the polar modes, α is 0.11, and with a mean phonon of 43 meV the length √(ħ/2mω) is 15.5 Å. The polaron is bound by 4.6 meV, and its mass is 0.38. By direction and band, the masses run from about 0.27 to 1.5 or more, so one mass stands for them only roughly.", "Holes, at Γ: the conductivity mass is 0.30, and α uses ⟨√m⟩² = 0.38. Summed over the polar modes, α is 0.11, and with a mean phonon of 43 meV the length √(ħ/2mω) is 15.3 Å. The polaron is bound by 4.7 meV, and its mass is 0.31. With the band's anisotropy, the coupling adds to the polaron's mass, to first order, as α = 0.16 would in a round band. By direction and band, the masses run from about 0.091 to 1.7 or more, so one mass stands for them only roughly.", "Each band within 0.12 eV of an edge is calculated out to 0.4 Å⁻¹ from it, and interpolated smoothly between the calculated directions. The conductivity mass is from the carriers' mean squared speed in those bands, by Boltzmann's weights. Their kT is set to two fifths of the phonons' energy, so that a parabolic band's current would be carried at that energy.", "For the coupling and the range of masses, a band is taken as a parabola in each direction, which understates α and the polaron's mass where it flattens further out. Where it doesn't reach the phonons' energy, the parabola is fitted where it comes nearest to that, and is rough. In the coupling, a split-off band counts by its Boltzmann factor at 300 K, or is left out if it's over 0.04 eV away and flat in some direction. A polaron's mass is the conductivity mass times the factor that Feynman's whole solution gives for the ellipsoid that best fits its band.", "With so narrow a calculated gap, ε∞ and a light band's mass can be far off, and the polarons' values with them.", "The remaining notes are on the crystal's structure and ground state.", "At its size, the gap in r²SCAN is typically 20 to 40% too narrow, by our tests, and can be under half the real one."]}, "run_times": {"this_property": ["r²SCAN DFPT Γ-point phonons, permittivity and Born charges with their ground state (8 atoms, 147 k-points, 686-point k-mesh for the density and further k-points of its own for the field's response): 1.8 min on 16 vCPUs (AMD EPYC).", "r²SCAN single point with band energies (8 atoms, 147 k-points, bands at 197 k-points): 12 s on 16 vCPUs (AMD EPYC).", "r²SCAN single point with band energies, 3 runs (8 atoms, 147 k-points): from 17 s (bands at 1 k-point) to 47 s (bands at 366 k-points) on 4 vCPUs, summing to 85 s.", "Together these used 37 vCPU-minutes."]}}